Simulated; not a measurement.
{"material": "amorphous La₂Hf₂O₇", "nominal_atomic_percent": {"Hf": 18.18, "La": 18.18, "O": 63.64}, "how_its_cells_were_made": "The learned potential PET-MAD-S 1.6 cooled 6 melts of about 99 atoms (starting temperature 4400 to 4500 K) at 96 to 300 K/ps, with its pressure corrected to DFT's, to 45% of their starting temperature, and then to 300 K in a few ps. VASP, in r²SCAN+rVV10 without spin, then relaxed each glass's atoms and volume at 0 K. Springs kept the hot anions from pairing. So fast a quench leaves more disorder than a real glass has, and the composition may really crystallise or unmix.", "cells": 6, "density": {"method": "The volume that VASP's r²SCAN+rVV10 gave after the learned potential's quench.", "known_error": "It was 4% from the measured density (root mean square) in 45 oxide glasses and dense films.", "g_per_cm3": 7.74}, "thermal_conductivity": {"method": "Calculated by the harmonic theory of Allen and Feldman, in r²SCAN+rVV10 without spin, by our plane-wave PAW DFT code. That relaxed each cell's atoms again at its volume, to 0.003 eV/Å, and found its force constants by perturbation theory, at 500 eV and Γ. They were interpolated to 4×4×4 wavevectors, with the long-ranged forces of the Born charges. A mode's diffusivity sums its couplings to the others by the heat flux, and we gave that sum's delta function a Gaussian's standard deviation of 0.94 to 0.96 meV, which is four spacings of the lower half of the modes. The modes have Bose–Einstein statistics, and the structure is frozen at every temperature. Anharmonicity, the long free paths of sound waves, any electrons' heat and a film's interfaces are left out.", "known_error": "It usually reads low, and it failed its check on films. For about 55 bulk oxide glasses at room temperature, it gave a median 0.8 of the measured value, and 0.65 to 1.1 for eight in ten. About a quarter of those were measured as diffusivities, which we multiplied by our own heat capacities. For 19 oxide and nitride films the median was 0.8 too, but that range was 0.5 to 1.6, and it predicted the changes between one laboratory's films no better than assuming none. In–Zn and In–Ga–Zn oxides read 0.45 to 0.75, and no oxide of Hf or Zr could be checked. Other temperatures are nearly unchecked, and the cold values can be much lower still, as Si₃N₄'s was at 100 K.", "numerical_tests": "In tests on three to fourteen oxide cells each, other k-points, a higher cutoff or HSE06 moved the value at 300 K by under 2%. Twice the atoms moved Al₂O₃'s by 2%, and SiO₂'s by −1 ± 8%. VASP's force constants, with our own sum, agreed within 3% in two cells.", "cautions": ["Some of these results are doubtful; see the notes after them."], "at_300_k_w_per_m_k": 0.761, "its_standard_error_over_the_cells": 0.01, "by_cell_at_300_k_w_per_m_k": {"1": 0.745, "2": 0.745, "3": 0.787, "4": 0.755, "5": 0.794, "6": 0.741}, "thermal_diffusivity_at_300_k_mm2_per_s": 0.332, "by_temperature_w_per_m_k": {"100 K": 0.416, "150 K": 0.554, "200 K": 0.651, "250 K": 0.716, "300 K": 0.761, "400 K": 0.815, "500 K": 0.843, "600 K": 0.86}, "notes_on_the_results": {"cautions": ["In cell 6, the Bragg reflections are near or over our limit for a glass, so there may be some crystalline order.", "In cell 1, some interpolated modes away from Γ are imaginary, and are left out."]}}, "minimum_thermal_conductivity": {"method": "Cahill and Pohl's formula, for comparison, with the speeds of sound from Voigt's averages of VASP's r²SCAN+rVV10 elastic constants. For those a learned potential proposed how the ions follow a strain.", "known_error": "For about 75 oxides and nitrides, the value at 300 K was a median 1.0 times the measured one, and 0.7 to 1.6 for eight in ten. Such cells' Young's moduli average about a fifth under the measured ones, so the speeds are probably a tenth low.", "longitudinal_and_transverse_speeds_km_per_s": [4.54, 2.31], "at_300_k_w_per_m_k": 0.78, "at_high_temperature_w_per_m_k": 0.85}, "thermodynamics": {"method": "Our harmonic sums over the same r²SCAN+rVV10 modes of our DFT code, at constant volume.", "known_error": "They weren't checked against measurements. They leave out anharmonicity, expansion, the glass transition and the configurational entropy.", "heat_capacity_j_per_g_k": {"100 K": 0.14, "150 K": 0.2, "200 K": 0.244, "250 K": 0.275, "300 K": 0.296, "400 K": 0.323, "500 K": 0.337, "600 K": 0.346}, "vibrational_entropy_at_300_k_j_per_k_and_mole_of_atoms": 23.5, "zero_point_energy_mev_per_atom": 58.1}, "vibrations": {"method": "Our sums over the same harmonic r²SCAN+rVV10 modes and Allen–Feldman diffusivities of our DFT code, with the cells pooled. A participation ratio is 1 where all atoms share a mode's energy equally.", "known_error": "They weren't checked against measurements. In four cells of various glasses, VASP's wavenumbers agreed within about 5 cm⁻¹ (root mean square). So small a cell describes the lowest band poorly, and overstates a localised mode's participation ratio.", "columns": ["per cent of the modes", "their mean diffusivity in mm²/s", "per cent of the conductivity at 300 K", "their mean participation ratio at Γ", "per cent of the infrared intensity at Γ, by the Born charges of every cell"], "by_wavenumber_per_cm": {"0 to 50": [2.9, 0.68, 7.3, 0.17, 0.4], "50 to 100": [10.7, 0.459, 18.1, 0.26, 1.4], "100 to 150": [12.0, 0.39, 16.9, 0.29, 3.6], "150 to 200": [10.2, 0.312, 11.2, 0.35, 5.4], "200 to 250": [8.7, 0.227, 6.7, 0.36, 10.4], "250 to 300": [7.9, 0.275, 7.0, 0.33, 18.4], "300 to 350": [8.0, 0.313, 7.7, 0.33, 20.6], "350 to 400": [7.3, 0.315, 6.6, 0.33, 11.4], "400 to 450": [6.8, 0.292, 5.3, 0.3, 8.9], "450 to 500": [6.6, 0.277, 4.5, 0.29, 6.8], "500 to 550": [5.7, 0.271, 3.5, 0.28, 4.8], "550 to 600": [4.3, 0.287, 2.6, 0.25, 3.1], "600 to 650": [3.0, 0.284, 1.6, 0.24, 2.0], "650 to 700": [2.8, 0.135, 0.6, 0.19, 1.1], "700 to 750": [1.9, 0.089, 0.3, 0.12, 0.9], "750 to 800": [1.2, 0.037, 0.1, 0.05, 0.7], "800 to 850": [0.1, 0.038, 0.0, 0.03, 0.2]}}, "dielectric_response": {"method": "Perturbation theory in r²SCAN+rVV10 by our DFT code, on a shifted 2×2×2 mesh, with the ions' part from the harmonic modes at Γ. One soft mode can dominate that part in a cell, so these are medians over every cell.", "known_error": "These weren't themselves checked against measurements. In 356 oxide cells both constants were a median 2% above those of a method in VASP, whose static constant erred by about 25% against measured oxides. That one was 1.6 to 1.8 times too high for five of nine films with much La or Zr, and only 0.4 to 0.6 of the four highest measured constants, those of Nb₂O₅, SrTa₂O₆, LaLuO₃ and a bismuth borate.", "electronic_dielectric_constant": 4.26, "static_dielectric_constant": 25.0, "mean_born_charges_e": {"Hf": 4.79, "La": 4.18, "O": -2.57}}, "notes_on_the_results": {"remarks": ["1 of the 6 melts showed Bragg peaks at first, and ended amorphous only when cooled again, faster."]}, "run_times": ["r²SCAN+rVV10 relaxation, perturbation theory with a field and Allen–Feldman sums in our DFT code, 6 runs (99 atoms): 557 to 981 s each on 16 vCPUs (AMD EPYC)."]}